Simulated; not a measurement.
{"formula": "Pb2ZrTiO6", "space_group": "P4mm", "property": "effective masses", "method": {"name": "r²SCAN without spin–orbit coupling or phonons, as the bare bands' conductivity masses, averaged over each edge's carriers at 300 K", "program": "The DFT code and BoltzTraP2 26.3.1", "known_error": "Without spin–orbit coupling, masses in compounds of Tl, Pb, Bi, Po or At can be far off, and in our tests on two lead chalcogenides were about four times the measured ones or more."}, "notes": ["A carrier's mass is the harmonic mean over directions.", "The distance to the next band is the least at one k-point, among the states within 0.1 eV of the edge.", "Spin–orbit coupling on its heavy atoms can change the masses markedly.", "Values are capped at 50 mₑ. A heavier mass is only rough, and the interpolation's noise can make it far too light.", "The remaining notes are on the crystal's structure and ground state.", "The gap in r²SCAN is typically 20 to 30% too narrow, by our tests.", "With spin–orbit coupling a gap in r²SCAN is usually too narrow, so it needn't be nearer the real one than the gap without."], "values": {"electron_mass_mₑ": 1.1, "electron_masses_by_direction_mₑ": {"in the ab plane": 0.75, "along c": "over 50"}, "electron_density_of_states_mass_mₑ": 3.2, "effective_density_of_conduction_states_at_300_K_per_cm3": 1.4e+20, "conduction_bottom_at": "Z", "distance_to_the_next_conduction_band_eV": 0.11, "hole_mass_mₑ": 0.62, "hole_masses_by_direction_mₑ": {"in the ab plane": 0.5, "along c": 1.2}, "hole_density_of_states_mass_mₑ": 1.0, "effective_density_of_valence_states_at_300_K_per_cm3": 2.7e+19, "valence_top_at": "M", "distance_to_the_next_valence_band_eV": 0.0}, "structure": {"cell": {"a": 5.646, "c": 4.325}, "sites": [["Pb", "2c", 0.5, 0, 0], ["Zr", "1a", 0, 0, 0.4383], ["Ti", "1b", 0.5, 0.5, 0.4484], ["O", "1a", 0, 0, 0.8945], ["O", "1b", 0.5, 0.5, 0.8512], ["O", "4d", 0.2583, 0.2583, 0.3533]], "relaxed_in": "r²SCAN", "starting_structure": "a calculated one from the Materials Project"}, "ground_state": {"method": "r²SCAN", "program": "dft", "energy_above_hull_meV_per_atom": 21, "magnetic_order": "none"}, "notes_on_the_results": {"notes": ["Electrons, whose edge lies at Z: 0.75 mₑ in the ab plane and 140 along c, with a harmonic mean of 1.13. Their density-of-states mass, with all bands and valleys, is 3.21 mₑ. At the edge's own wavevector, the next band lies 0.11 eV higher. Among the states within 0.1 eV of the edge, that vertical distance is no smaller.", "Two bands meet at the valence top.", "The remaining notes are on the crystal's structure and ground state.", "The crystal's relaxation began in space group P1 with 10 atoms in the primitive cell, and ended within 0.03 Å of the higher symmetry of space group P4mm."]}, "run_times": {"this_property": ["r²SCAN single point with band energies, 5 runs (10 atoms, 64 k-points): from 8 s (bands at 320 k-points) to 17 s (bands at 265 k-points) on 16 vCPUs (AMD EPYC), summing to 56 s.", "r²SCAN single point with band energies (10 atoms, 64 k-points, bands at 1 k-point): 6 s on 4 vCPUs (AMD EPYC).", "BoltzTraP2, band interpolation and Boltzmann transport (10 atoms, 4 bands, 716 irreducible k-points): 13 s on 4 vCPUs (AMD EPYC).", "Together these used 16 vCPU-minutes."]}}